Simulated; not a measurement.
{"formula": "BiV5O10", "space_group": "P1", "property": "refractive index and optical absorption", "method": {"name": "r²SCAN+U by independent particles, moved to HSE06's gap, without excitons, local fields, phonons or spin–orbit coupling", "program": "dft", "known_error": "We have no test on magnets, and in our tests on 54 other crystals with direct gaps over 1.2 eV, it missed the refractive index measured below the gap by 3% on average."}, "notes": ["Those differ slightly, which adds to the error of any difference between the runs, and can by itself fail a check.", "HSE06 can hold up moments and open a false gap in a compound that is really a metal, as many with one d electron or a mixed valence are.", "The onsets share the error of HSE06's gap. In our tests on seven magnetic oxides of Ti or V, HSE06's gap was 0.9 to 2.2 eV wider than the measured one.", "The remaining notes are on the crystal's structure and ground state.", "In our tests on oxides, the gap in r²SCAN with a U missed measured ones by 0.5 eV on average, and was about as often too wide as too narrow.", "r²SCAN+U can choose the wrong magnetic order, or give one to a crystal that really has none."], "caution": "Some of these results are doubtful; see the notes after them.", "values": {"refractive_index_at_long_wavelengths": 3.23, "electronic_permittivity": 10.4, "refractive_index_at_589_nm": 2.69, "refractive_index_at_589_nm_by_polarisation": {"at 29° from a": 2.38, "at 29° from b": 2.54, "nearly perpendicular to the ab plane": 3.17}, "birefringence_at_long_wavelengths": 0.255, "birefringence_at_589_nm": 0.79, "abbe_number": null, "onset_of_direct_absorption_at_1_per_μm_eV": 0.95, "onset_above_band_gap_eV": 0.04, "onset_of_direct_absorption_at_10_per_μm_eV": 1.14, "direct_absorption_at_589_nm_per_μm": 26, "efficiency_of_an_ideal_solar_cell_0.5_μm_thick_by_direct_absorption_percent": 29.2}, "structure": {"cell": {"a": 9.852, "b": 9.835, "c": 10.271, "alpha": 118.68, "beta": 118.71, "gamma": 89.98}, "sites": [["Bi", "1a", 0, 0, 0], ["Bi", "1a", 0.1965, 0.202, 0.4147], ["Bi", "1a", 0.4178, 0.4291, 0.8575], ["Bi", "1a", 0.6216, 0.6424, 0.2739], ["V", "1a", 0.0409, 0.5759, 0.4357], ["V", "1a", 0.0493, 0.2483, 0.8344], ["V", "1a", 0.1652, 0.9928, 0.6426], ["V", "1a", 0.1813, 0.6639, 0.0384], ["V", "1a", 0.2412, 0.7699, 0.8326], ["V", "1a", 0.2537, 0.4449, 0.232], ["V", "1a", 0.3668, 0.1885, 0.0388], ["V", "1a", 0.3793, 0.8594, 0.4389], ["V", "1a", 0.4364, 0.9745, 0.2319], ["V", "1a", 0.4555, 0.6438, 0.6358], ["V", "1a", 0.5726, 0.3908, 0.4435], ["V", "1a", 0.5768, 0.0587, 0.8342], ["V", "1a", 0.6379, 0.1684, 0.6356], ["V", "1a", 0.6557, 0.8481, 0.0386], ["V", "1a", 0.7673, 0.5848, 0.8325], ["V", "1a", 0.7794, 0.2563, 0.2303], ["V", "1a", 0.8414, 0.3777, 0.0407], ["V", "1a", 0.8538, 0.051, 0.4417], ["V", "1a", 0.9648, 0.7868, 0.234], ["V", "1a", 0.9801, 0.4646, 0.6348], ["O", "1a", 0.0172, 0.6552, 0.6324], ["O", "1a", 0.0126, 0.3648, 0.4277], ["O", "1a", 0.0493, 0.7577, 0.4371], ["O", "1a", 0.0563, 0.0245, 0.4328], ["O", "1a", 0.0628, 0.45, 0.2346], ["O", "1a", 0.157, 0.2035, 0.0281], ["O", "1a", 0.1552, 0.7814, 0.2364], ["O", "1a", 0.1763, 0.4679, 0.0334], ["O", "1a", 0.2046, 0.8693, 0.0367], ["O", "1a", 0.2179, 0.5687, 0.8405], ["O", "1a", 0.2509, 0.9623, 0.8332], ["O", "1a", 0.2585, 0.2249, 0.8376], ["O", "1a", 0.2709, 0.6458, 0.6289], ["O", "1a", 0.3467, 0.9851, 0.6333], ["O", "1a", 0.3635, 0.4107, 0.4318], ["O", "1a", 0.3725, 0.6784, 0.4376], ["O", "1a", 0.3999, 0.06, 0.4285], ["O", "1a", 0.4231, 0.7741, 0.2456], ["O", "1a", 0.4497, 0.1598, 0.2435], ["O", "1a", 0.4618, 0.4232, 0.2403], ["O", "1a", 0.4644, 0.8503, 0.0386], ["O", "1a", 0.5582, 0.1824, 0.0387], ["O", "1a", 0.5622, 0.6138, 0.8388], ["O", "1a", 0.5693, 0.8763, 0.8344], ["O", "1a", 0.6017, 0.9767, 0.6368], ["O", "1a", 0.6071, 0.2664, 0.843], ["O", "1a", 0.6407, 0.3625, 0.6355], ["O", "1a", 0.649, 0.6149, 0.6366], ["O", "1a", 0.6698, 0.0537, 0.4337], ["O", "1a", 0.7476, 0.3782, 0.4306], ["O", "1a", 0.7658, 0.8161, 0.2442], ["O", "1a", 0.7773, 0.0796, 0.2402], ["O", "1a", 0.8089, 0.4641, 0.2401], ["O", "1a", 0.8112, 0.167, 0.0319], ["O", "1a", 0.8421, 0.555, 0.0329], ["O", "1a", 0.8556, 0.8183, 0.0341], ["O", "1a", 0.871, 0.2545, 0.8386], ["O", "1a", 0.9478, 0.5787, 0.8364], ["O", "1a", 0.9772, 0.2728, 0.6379], ["O", "1a", 0.9719, 0.0185, 0.6331]], "relaxed_in": "r²SCAN+U (U = 1 eV on V)", "starting_structure": "a calculated one from the Materials Project"}, "ground_state": {"method": "r²SCAN+U", "program": "dft", "energy_above_hull_meV_per_atom": 9, "magnetic_order": "ferromagnetic"}, "notes_on_the_results": {"notes": ["Every transition is moved up by 0.76 eV, which makes the least direct gap 0.93 eV, as in HSE06. The band gap in HSE06 is 0.91 eV, and without phonons nothing is absorbed between the two.", "The transition across r²SCAN+U's least direct gap, at Γ, is weak: its Kane energy 2|p|²/m is 0.01 eV, as a mean over polarisations. The first transition at that point whose mean Kane energy is 1 eV or more lies 1.47 eV higher.", "The polarisations' onsets lie close together: their spread, from where one reaches 1 per μm to where all do, is 0.06 eV.", "Up to 8 eV, the mean ε₂, smoothed, has a peak of 9.2 at 1.4 eV.", "Light of 589 nm lies above the direct gap, so the index there is the real part of a complex one, which we haven't tested and which can change fast with the wavelength. The mean index doesn't rise from 656 nm to 486, where it is 2.91 and 2.50, so it has no Abbe number.", "Sunlight (AM1.5G) offers 52.1 mA/cm² above the band gap of 0.91 eV, of which a film 500 nm thick on a mirror, with no reflection at its front, absorbs 51.0. With only the radiative loss of a perfect absorber with that gap, a film's efficiency would be 29.2%. That is as uncertain as the absorption near the edge.", "The shift exceeds the gap that it corrects, so the strength of the absorption near the edge is uncertain. Where that absorption is strong, the index is uncertain too, even at long wavelengths. In a magnet one shift for all transitions is crude, and those within an ion's own shell, which colour many such crystals, are missing. If p, d or f levels of Bi form a band edge, spin–orbit coupling mixes them, which can brighten a weak or forbidden transition, though not one that parity forbids.", "The remaining notes are on the crystal's structure and ground state.", "The ground state's band edges weren't searched for again with spin–orbit coupling, so its gap with that may be too wide."]}, "run_times": {"this_property": ["HSE06 single point with band energies, 2 runs (64 atoms, 8 k-points, spin-polarised): 5.8 min (bands at 7 k-points) and 11 min (bands at 5 k-points) on 32 vCPUs (AMD EPYC).", "PBEsol+U single point (64 atoms, 8 k-points, spin-polarised): 1.9 min on 4 vCPUs (Intel Xeon 6975P-C).", "PBEsol+U single point (64 atoms, 8 k-points, spin-polarised): 21 s on 16 vCPUs (AMD EPYC).", "PBEsol+U search for the lowest filling of the orbitals (64 atoms, 8 k-points, spin-polarised, light settings): 4.7 min on 16 vCPUs (AMD EPYC).", "HSE06 single point with band energies (64 atoms, 8 k-points, bands at 5 k-points, spin-polarised): 33 min on 32 vCPUs (AMD EPYC).", "r²SCAN+U single point with independent-particle optics (64 atoms, 4×4×4 k-mesh, 268 empty bands, spin-polarised): 3.5 h on 32 vCPUs (Intel Xeon).", "r²SCAN+U single point with independent-particle optics (64 atoms, 4×4×4 k-mesh, 1 k-point for the optics, 172 empty bands, spin-polarised): 23 min on 16 vCPUs (AMD EPYC).", "Together these used 145 vCPU-hours."]}}